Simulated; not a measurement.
{"formula": "Ag3Zn2F8", "space_group": "C2/m", "property": "band gap and magnetic moments under pressure", "method": {"name": "r²SCAN, from cells of slightly less and more volume with the shape and atoms relaxed, at 0 K", "program": "dft", "known_error": "In our tests of r²SCAN on nine mostly stiff crystals without moments, the gap's dE/d ln V was on average 1.0 eV from the measured one and its dE/dP 7 meV per GPa, though a soft crystal's error per GPa can be many times that, and those tests say nothing of a magnet's slopes."}, "notes": ["The remaining notes are on the crystal's structure and ground state.", "r²SCAN can choose the wrong magnetic order, or give one to a crystal that really has none."], "caution": "Some of these results are doubtful; see the notes after them.", "structure": {"cell": {"a": 12.191, "b": 6.434, "c": 5.227, "beta": 113.53}, "sites": [["Ag", "2a", 0, 0, 0], ["Ag", "4h", 0, 0.2364, 0.5], ["Zn", "4i", 0.2628, 0, 0.9924], ["F", "4i", 0.1441, 0, 0.5921], ["F", "4i", 0.3774, 0, 0.3963], ["F", "8j", 0.1538, 0.2348, 0.0482]], "relaxed_in": "r²SCAN", "starting_structure": "a calculated one from the Alexandria database"}, "values": {"gap_slope_with_pressure_meV_per_GPa": -29.4, "gap_slope_with_log_volume_eV": 0.35, "least_direct_gap_slope_with_log_volume_eV": 0.39, "log_moment_slope_with_log_volume": 0.03, "hydrostatic_bulk_modulus_GPa": 12.0}, "ground_state": {"method": "r²SCAN", "program": "dft", "energy_above_hull_meV_per_atom": 93, "band_gap_eV": 0.22, "magnetic_order": "ferromagnetic", "kind_of_order_is_decided_in_this_method": false}, "notes_on_the_results": {"notes": ["With 1% less and more volume (steps of 0.01 in ln V), and the shape and atoms relaxed, in the same magnetic order, the pressure changes by +0.12 and −0.12 GPa, which is a bulk modulus of 12.0 GPa. Each 1% of volume changes a by 0.61%, b by −0.08% and c by 1.12%, and the angles too.", "The r²SCAN gap changes by −3 meV when squeezed and by +4 meV when stretched, so dE/d ln V is 0.35 eV and dE/dP is −29.4 meV per GPa.", "The least direct gap changes by −3 meV when squeezed and by +5 meV when stretched, so its dE/d ln V is 0.39 eV and its dE/dP is −32.8 meV per GPa.", "The integral of the spin density's size, which is 0.09 μB per atom, changes by −0.03% when squeezed and by +0.03% when stretched, so d ln m/d ln V is 0.03. The net moment doesn't change.", "Its elastic constants give a hydrostatic bulk modulus of 10.7 GPa instead, so the modulus and any slopes are rough.", "A slope of under 1 eV in the volume is within the method's error, so even its sign is unsure.", "The remaining notes are on the crystal's structure and ground state.", "The magnetic order is undecided, since the lowest states are too close to rank with confidence.", "Without a U, the gap in r²SCAN of a compound with moments on an open d shell can be several times too narrow."]}, "run_times": {"this_property": ["r²SCAN relaxation in a fixed cell, 9 runs (13 atoms, 216 k-points, spin-polarised): from 15 s (1 step) to 33 s (5 steps) on 16 vCPUs (AMD EPYC), summing to 3.5 min.", "r²SCAN single point with band energies, 3 runs (13 atoms, 216 k-points, spin-polarised): from 18 s (bands at 225 k-points) to 26 s (bands at 177 k-points) on 16 vCPUs (AMD EPYC), summing to 64 s.", "Together these used 74 vCPU-minutes."]}}